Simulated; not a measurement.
{"formula": "TaZn2In", "space_group": "P4/mmm", "property": "orbital make-up of the electronic states", "method": {"name": "r²SCAN, with Löwdin's projections of the states", "program": "our DFT code", "known_error": "In our tests on 61 crystals, our DFT code and VASP agreed within 0.05 eV on a centre and 1 point on a share nine times in ten, but another choice of orbitals often changes a share by 10 to 60% of itself, and typically moves a centre by 0.1 eV, or by 0.3 for an early metal's d and 0.7 for a metal's p."}, "notes": ["Our DFT code projects the states on free atoms' orbitals, made orthogonal by Löwdin's method, and our own script averages over energy, so counts and shares are approximate.", "A shell's centre is the mean energy of the middle 80% of its filled states, over all its element's atoms, and its marks are the means around their 10% and 90% points. Its count includes its share of the bonds, so a formally empty shell has one too.", "In our tests against measurement (in arXiv:1505.05245 and arXiv:2007.11150), r²SCAN put the d states of Zn and Cd 1.6 to 3.2 eV too high.", "Energies are from the Fermi level, and states are counted down to −17 eV. A shell may have gaps between its marks, so its centre is a mean and needn't be a level. Weight in a distant band can pull a mark far out, and the centre too.", "Densities of states are of both spins, and are converged to about 5%, except beside narrow peaks and in dips. Those at the Fermi level are averaged over about 0.1 eV, so beside a steep edge they take in its tail.", "The rest of the states lies in shells that aren't named, such as most elements' outer s, or in no orbital, as between the atoms. Most metals' empty p shells aren't projected on, so their neighbours' counts and shares take in part of that weight.", "These states are calculated without spin–orbit coupling, which would split In 5p and Ta 5d."], "structure": {"cell": {"a": 4.074, "c": 3.983}, "sites": [["Ta", "1a", 0, 0, 0], ["Zn", "2e", 0, 0.5, 0.5], ["In", "1c", 0.5, 0.5, 0]], "relaxed_in": "r²SCAN", "starting_structure": "a calculated one from the Alexandria database"}, "values": {"filled_shells": {"Ta 5d": {"electrons_per_atom": 4.8, "centre_eV": -2.35, "lower_mark_eV": -6.1, "upper_mark_eV": -0.7}, "Zn 3d": {"electrons_per_atom": 9.9, "centre_eV": -7.83, "lower_mark_eV": -8.2, "upper_mark_eV": -7.5}, "In 5s": {"electrons_per_atom": 1.3, "centre_eV": -7.02, "lower_mark_eV": -9.8, "upper_mark_eV": -3.5}, "In 5p": {"electrons_per_atom": 2.8, "centre_eV": -4.22, "lower_mark_eV": -8.2, "upper_mark_eV": -1.4}}, "states_at_the_fermi_level_per_eV_per_atom": 0.21, "mean_states_per_eV_per_atom_in_ranges_from_the_fermi_level": {"−1.5 to 0 eV": 0.31, "−0.3 to 0 eV": 0.24, "0 to 0.3 eV": 0.18, "0 to 1.5 eV": 0.49}, "shares_at_the_fermi_level_percent": {"Ta 5d": 67, "In 5p": 17, "Zn 3d": 2, "In 5s": 1, "the rest": 13}, "states_at_the_fermi_level_per_eV_per_atom_of_its_element": {"Ta 5d": 0.58, "Zn 3d": 0.009, "In 5s": 0.005, "In 5p": 0.14}}, "ground_state": {"method": "r²SCAN", "program": "our DFT code", "energy_above_hull_meV_per_atom": 120, "magnetic_order": "none"}, "notes_on_the_results": {"notes": ["Within 1.5 eV of the Fermi level the density of states, per eV and atom and averaged over about 0.1 eV, is highest (0.84) at the upper end of that range. Within 1.5 eV of the Fermi level it is lowest (0.16) at +0.25 eV."]}, "run_times": {"this_property": ["Our DFT code, r²SCAN single point with density of states (4 atoms, 9×9×9 k-mesh, 4,352-point k-mesh for the density of states): 27 s on 4 vCPUs (Intel Xeon)."]}}